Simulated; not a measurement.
{"formula": "Bi2CuO4", "space_group": "P4/ncc", "property": "dielectric response", "method": {"name": "PBEsol+U (U = 7 eV on Cu) perturbation theory, at 0 K, in its magnetic order", "program": "dft", "known_error": "In our tests of PBEsol on magnetic insulators, nearly all with a U, the electronic permittivity was typically 17% above the measured one (17 crystals, whose mean errors ran from 5 to 40%), and the static one typically 15% off, mostly too high, and at worst by about 43% (19, many measured at room temperature)."}, "notes": ["The indices and the reflectance, at normal incidence, hold well below the gap and above the vibrations, and the polarisability is by Clausius and Mossotti's relation. A single permittivity is a mean over directions, and the single index and the reflectance follow from the mean electronic permittivity. The principal indices are listed lowest first, and the birefringence is their spread.", "Tensors have x along a and y in the plane of a and b, and a Born tensor is that of the atom at its site's listed position, with a row for each direction of the field.", "The listed frequencies are harmonic, at Γ and transverse, with each degenerate set given once. Stability away from Γ wasn't calculated.", "The values leave out spin–orbit coupling.", "The remaining notes are on the crystal's structure and ground state.", "r²SCAN can choose the wrong magnetic order, or give one to a crystal that really has none."], "caution": "Some of these results are doubtful; see the notes after them.", "values": {"static_permittivity": 22.4, "electronic_permittivity": 6.92, "ionic_permittivity": 15.5, "refractive_index": 2.63, "principal_refractive_indices": [2.521, 2.685, 2.685], "birefringence": 0.165, "reflectance_below_the_gap": 0.202, "electronic_polarisability_Å3_per_formula_unit": 16.4, "static_permittivity_tensor": [[19.7, 0, 0], [0, 19.7, 0], [0, 0, 27.8]], "electronic_permittivity_tensor": [[7.21, 0, 0], [0, 7.21, 0], [0, 0, 6.35]], "born_charges_e": [{"site": "Bi", "mean": 4.2, "tensor": [[3.96, 1.06, -0.09], [1.06, 3.96, -0.09], [-0.27, -0.27, 4.68]]}, {"site": "Cu", "mean": 1.65, "tensor": [[2.25, -0.24, 0], [0.24, 2.25, 0], [0, 0, 0.45]]}, {"site": "O", "mean": -2.51, "tensor": [[-1.95, -0.26, -0.46], [-0.05, -3.13, -0.13], [-0.57, 0.28, -2.45]]}], "infrared_active_frequencies_cm-1": [43, 90, 106, 129, 163, 198, 209, 233, 305, 378, 390, 447, 488, 508, 519], "permittivity_that_each_adds": [1.36, 0.33, 3.88, 0.05, 0.39, 0.65, 2.86, 2.48, 0.71, 0.75, 0.4, 1.63, 0.0, 0.02, 0.0], "other_optical_frequencies_cm-1": [54, 56, 64, 75, 79, 87, 94, 104, 118, 123, 123, 126, 130, 130, 146, 161, 174, 180, 184, 267, 272, 282, 290, 296, 297, 298, 311, 320, 337, 384, 388, 394, 397, 400, 430, 431, 440, 453, 500, 510, 512, 530, 548, 550, 554], "highest_polar_longitudinal_frequency_cm-1": 547}, "measured": ["Measured on CuBi2O4 (P4/ncc): highest zone-centre phonon 589 cm⁻¹ (film, 700 nm, 295 K, Raman).", "Measured: static permittivity 18 (single crystal, in the basal plane, parallel-plate capacitance).", "Measured: static permittivity 30 (single crystal, along c, parallel-plate capacitance)."], "structure": {"origin_choice": 2, "cell": {"a": 8.497, "c": 5.849}, "sites": [["Bi", "8f", 0.0815, 0.9185, 0.25], ["Cu", "4c", 0.25, 0.25, 0.0772], ["O", "16g", 0.0488, 0.1439, 0.0895]], "relaxed_in": "r²SCAN", "starting_structure": "a measured one from the Crystallography Open Database"}, "ground_state": {"method": "r²SCAN", "program": "dft", "energy_above_hull_meV_per_atom": 0, "magnetic_order": "antiferromagnetic"}, "notes_on_the_results": {"notes": ["Perturbation theory here doesn't take r²SCAN with spin, so the crystal was relaxed again in PBEsol+U, with a U of 7 eV on Cu. These results are for that crystal, and the structure that is given is the one from which it began. The new cell is 1.7% smaller, and its gap on the k-mesh is 1.31 eV.", "Of the 15.5 that the ions add to the mean permittivity, 3.88 comes from the vibration at 106 cm⁻¹ (kinetic energy 61% Cu, 25% Bi and 14% O), 2.86 from that at 209 cm⁻¹ (55% O, 27% Cu and 18% Bi) and 2.48 from that at 233 cm⁻¹ (76% O and 18% Cu). The lowest vibration that adds 0.1 or more is at 43 cm⁻¹ (89% Bi and 10% O), and adds 1.36. The polar vibrations' mean frequency, weighted by what each adds and taken over inverse squares, is 109 cm⁻¹.", "The lowest optical vibration's kinetic energy is 89% Bi and 10% O, and the highest one's 95% O.", "With so narrow a gap the electronic permittivity can be far off.", "The structure's symmetry forbids piezoelectricity.", "The remaining notes are on the crystal's structure and ground state.", "Without a U, the gap in r²SCAN of a compound with moments on an open d shell can be several times too narrow."]}, "run_times": {"this_property": ["PBEsol+U single point, 2 runs (28 atoms, 24 k-points, spin-polarised): 91 s to 1.9 min each on 4 vCPUs (Intel Xeon).", "PBEsol+U single point (28 atoms, 175 k-points, spin-polarised): 76 s on 16 vCPUs (Intel Xeon).", "PBEsol+U search for the lowest filling of the orbitals (28 atoms, 8 k-points, spin-polarised, light settings): 82 s on 4 vCPUs (Intel Xeon).", "PBEsol+U relaxation (28 atoms, 24 k-points, spin-polarised, 7 steps): 2.4 min on 16 vCPUs (Intel Xeon).", "PBEsol+U single point with band energies, 3 runs (28 atoms, 175 k-points, spin-polarised): from 59 s (bands at 66 k-points) to 1.7 min (bands at 12 k-points) on 16 vCPUs (AMD EPYC), summing to 3.6 min.", "PBEsol+U DFPT Γ-point phonons, permittivity and Born charges with their ground state (28 atoms, 54 k-points, 96-point k-mesh for the field's response in a reduced basis, spin-polarised): 30 min on 16 vCPUs (AMD EPYC).", "Together these used 10 vCPU-hours."]}}